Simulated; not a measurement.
{"formula": "HfTiO4", "space_group": "P1", "property": "Raman spectrum", "method": {"name": "harmonic modes at Γ, from force constants, Born charges and Raman tensors by perturbation theory in r²SCAN, with Placzek's formula for a powder's areas at 532 nm and 300 K, off resonance", "program": "The DFT code, with our own scripts for the modes, their symmetries and their areas", "known_error": "In our tests on 40 insulators, half of 110 measured Raman lines were met within 1.4%, and nine in ten within 7%; the line of largest area was the one that is measured strongest in 8 of 10 crystals (whose spectra we took from memory), and no efficiency was set against a measured one."}, "notes": ["Strongest means of largest area. Widths aren't calculated, and a narrow line may stand taller.", "Only a few kinds of bond are examined in naming a mode's motion, so it may also stretch others.", "Polar modes are given at their transverse frequencies, with only the Raman area that is scattered within about 15 cm⁻¹ of those. Their longitudinal and oblique waves scatter at other frequencies, and are left out of the lines, the total and the shares.", "Stability away from Γ wasn't calculated.", "The values leave out spin–orbit coupling.", "The remaining notes are on the crystal's structure and ground state.", "In a wide-gap oxide of Ti, V, Nb, Ta, Mo or W, the gap in r²SCAN is typically 0 to 15% below the measured edge of absorption, by our tests."], "structure": {"cell": {"a": 4.753, "b": 5.609, "c": 10.083, "alpha": 90.34, "beta": 91.18, "gamma": 90.11}, "sites": [["Hf", "1a", 0, 0, 0], ["Hf", "1a", 0.004, 0.0089, 0.4955], ["Hf", "1a", 0.0099, 0.3785, 0.7545], ["Hf", "1a", 0.5113, 0.5134, 0.4921], ["Ti", "1a", 0.0044, 0.3795, 0.2435], ["Ti", "1a", 0.5012, 0.8626, 0.7501], ["Ti", "1a", 0.5002, 0.8772, 0.2459], ["Ti", "1a", 0.5044, 0.515, 1.0023], ["O", "1a", 0.2124, 0.3056, 0.4047], ["O", "1a", 0.2282, 0.075, 0.1707], ["O", "1a", 0.2414, 0.2994, 0.9241], ["O", "1a", 0.2514, 0.0775, 0.6676], ["O", "1a", 0.2629, 0.5744, 0.1598], ["O", "1a", 0.2825, 0.5877, 0.659], ["O", "1a", 0.2755, 0.7895, 0.9046], ["O", "1a", 0.297, 0.8061, 0.4044], ["O", "1a", 0.7012, 0.8023, 0.0878], ["O", "1a", 0.7207, 0.5807, 0.8464], ["O", "1a", 0.7338, 0.7962, 0.5942], ["O", "1a", 0.7528, 0.5846, 0.327], ["O", "1a", 0.7567, 0.082, 0.3271], ["O", "1a", 0.77, 0.0725, 0.8292], ["O", "1a", 0.7727, 0.3116, 0.0832], ["O", "1a", 0.7896, 0.2965, 0.5833]], "relaxed_in": "r²SCAN", "starting_structure": "a calculated one from the Materials Project"}, "values": {"lines_allowed_by_symmetry": 69, "strongest_line_cm-1": 416, "strongest_line_percent_of_area": 8, "strongest_line_efficiency_1e-9_per_cm_per_sr": 170, "total_efficiency_1e-9_per_cm_per_sr": 2200, "lines": [{"frequency_cm-1": 74, "symmetry": "A", "area_percent_of_strongest": 4, "kinetic_energy_and_motion": "Hf 81%"}, {"frequency_cm-1": 77, "symmetry": "A", "area_percent_of_strongest": 3, "kinetic_energy_and_motion": "Hf 86%"}, {"frequency_cm-1": 99, "symmetry": "A", "area_percent_of_strongest": 3, "kinetic_energy_and_motion": "Hf 69%, Ti 17%"}, {"frequency_cm-1": 104, "symmetry": "A", "area_percent_of_strongest": 8, "kinetic_energy_and_motion": "Hf 73%"}, {"frequency_cm-1": 113, "symmetry": "A", "area_percent_of_strongest": 7, "kinetic_energy_and_motion": "Hf 73%"}, {"frequency_cm-1": 121, "symmetry": "A", "area_percent_of_strongest": 4, "kinetic_energy_and_motion": "Hf 69%, Ti 21%"}, {"frequency_cm-1": 125, "symmetry": "A", "area_percent_of_strongest": 9, "kinetic_energy_and_motion": "Hf 67%, O 19%"}, {"frequency_cm-1": 135, "symmetry": "A", "area_percent_of_strongest": 38, "kinetic_energy_and_motion": "Hf 63%, Ti 22%"}, {"frequency_cm-1": 154, "symmetry": "A", "area_percent_of_strongest": 5, "kinetic_energy_and_motion": "Hf 52%, Ti 25%, O 23%"}, {"frequency_cm-1": 155, "symmetry": "A", "area_percent_of_strongest": 4, "kinetic_energy_and_motion": "O 51%, Hf 36%"}, {"frequency_cm-1": 170, "symmetry": "A", "area_percent_of_strongest": 17, "kinetic_energy_and_motion": "Hf 42%, O 35%, Ti 23%"}, {"frequency_cm-1": 181, "symmetry": "A", "area_percent_of_strongest": 12, "kinetic_energy_and_motion": "O 54%, Hf 29%, Ti 17%"}, {"frequency_cm-1": 197, "symmetry": "A", "area_percent_of_strongest": 3, "kinetic_energy_and_motion": "O 49%, Ti 31%, Hf 20%"}, {"frequency_cm-1": 201, "symmetry": "A", "area_percent_of_strongest": 2, "kinetic_energy_and_motion": "O 55%, Hf 36%"}, {"frequency_cm-1": 212, "symmetry": "A", "area_percent_of_strongest": 18, "kinetic_energy_and_motion": "O 66%, Ti 23%"}, {"frequency_cm-1": 218, "symmetry": "A", "area_percent_of_strongest": 27, "kinetic_energy_and_motion": "O 45%, Ti 35%, Hf 20%"}, {"frequency_cm-1": 223, "symmetry": "A", "area_percent_of_strongest": 19, "kinetic_energy_and_motion": "O 71%, Ti 22%"}, {"frequency_cm-1": 233, "symmetry": "A", "area_percent_of_strongest": 20, "kinetic_energy_and_motion": "O 52%, Ti 30%, Hf 18%"}, {"frequency_cm-1": 237, "symmetry": "A", "area_percent_of_strongest": 8, "kinetic_energy_and_motion": "O 70%, Ti 22%"}, {"frequency_cm-1": 243, "symmetry": "A", "area_percent_of_strongest": 24, "kinetic_energy_and_motion": "Ti 45%, O 43%"}, {"frequency_cm-1": 253, "symmetry": "A", "area_percent_of_strongest": 25, "kinetic_energy_and_motion": "O 72%, Ti 16%"}, {"frequency_cm-1": 266, "symmetry": "A", "area_percent_of_strongest": 11, "kinetic_energy_and_motion": "O 66%, Ti 28%"}, {"frequency_cm-1": 272, "symmetry": "A", "area_percent_of_strongest": 15, "kinetic_energy_and_motion": "O 69%, Ti 20%"}, {"frequency_cm-1": 278, "symmetry": "A", "area_percent_of_strongest": 58, "kinetic_energy_and_motion": "O 64%, Ti 27%"}, {"frequency_cm-1": 293, "symmetry": "A", "area_percent_of_strongest": 30, "kinetic_energy_and_motion": "Ti 47%, O 44%"}, {"frequency_cm-1": 301, "symmetry": "A", "area_percent_of_strongest": 41, "kinetic_energy_and_motion": "O 67%, Ti 29%"}, {"frequency_cm-1": 308, "symmetry": "A", "area_percent_of_strongest": 31, "kinetic_energy_and_motion": "O 60%, Ti 36%"}, {"frequency_cm-1": 319, "symmetry": "A", "area_percent_of_strongest": 35, "kinetic_energy_and_motion": "O 69%, Ti 28%"}, {"frequency_cm-1": 323, "symmetry": "A", "area_percent_of_strongest": 8, "kinetic_energy_and_motion": "O 61%, Ti 34%"}, {"frequency_cm-1": 332, "symmetry": "A", "area_percent_of_strongest": 8, "kinetic_energy_and_motion": "O 74%, Ti 25%"}, {"frequency_cm-1": 334, "symmetry": "A", "area_percent_of_strongest": 13, "kinetic_energy_and_motion": "O 49%, Ti 46%"}, {"frequency_cm-1": 342, "symmetry": "A", "area_percent_of_strongest": 8, "kinetic_energy_and_motion": "O 74%, Ti 22%"}, {"frequency_cm-1": 348, "symmetry": "A", "area_percent_of_strongest": 3, "kinetic_energy_and_motion": "O 92%"}, {"frequency_cm-1": 357, "symmetry": "A", "area_percent_of_strongest": 18, "kinetic_energy_and_motion": "O 57%, Ti 36%"}, {"frequency_cm-1": 357, "symmetry": "A", "area_percent_of_strongest": 7, "kinetic_energy_and_motion": "Ti 58%, O 37%"}, {"frequency_cm-1": 375, "symmetry": "A", "area_percent_of_strongest": 23, "kinetic_energy_and_motion": "O 77%, Ti 20%"}, {"frequency_cm-1": 387, "symmetry": "A", "area_percent_of_strongest": 13, "kinetic_energy_and_motion": "O 82%; stretches Ti–O"}, {"frequency_cm-1": 395, "symmetry": "A", "area_percent_of_strongest": 29, "kinetic_energy_and_motion": "O 96%"}, {"frequency_cm-1": 402, "symmetry": "A", "area_percent_of_strongest": 20, "kinetic_energy_and_motion": "O 82%; stretches Ti–O"}, {"frequency_cm-1": 416, "symmetry": "A", "area_percent_of_strongest": 100, "kinetic_energy_and_motion": "O 90%; stretches Ti–O"}, {"frequency_cm-1": 424, "symmetry": "A", "area_percent_of_strongest": 34, "kinetic_energy_and_motion": "O 88%; stretches Ti–O"}, {"frequency_cm-1": 426, "symmetry": "A", "area_percent_of_strongest": 16, "kinetic_energy_and_motion": "O 82%, Ti 16%"}, {"frequency_cm-1": 430, "symmetry": "A", "area_percent_of_strongest": 30, "kinetic_energy_and_motion": "O 85%; stretches Ti–O"}, {"frequency_cm-1": 438, "symmetry": "A", "area_percent_of_strongest": 5, "kinetic_energy_and_motion": "O 82%, Ti 17%"}, {"frequency_cm-1": 453, "symmetry": "A", "area_percent_of_strongest": 35, "kinetic_energy_and_motion": "O 90%"}, {"frequency_cm-1": 458, "symmetry": "A", "area_percent_of_strongest": 21, "kinetic_energy_and_motion": "O 79%, Ti 19%"}, {"frequency_cm-1": 460, "symmetry": "A", "area_percent_of_strongest": 28, "kinetic_energy_and_motion": "O 96%"}, {"frequency_cm-1": 470, "symmetry": "A", "area_percent_of_strongest": 14, "kinetic_energy_and_motion": "O 94%; stretches Ti–O"}, {"frequency_cm-1": 473, "symmetry": "A", "area_percent_of_strongest": 12, "kinetic_energy_and_motion": "O 86%"}, {"frequency_cm-1": 485, "symmetry": "A", "area_percent_of_strongest": 4, "kinetic_energy_and_motion": "O 96%"}, {"frequency_cm-1": 503, "symmetry": "A", "area_percent_of_strongest": 15, "kinetic_energy_and_motion": "O 94%"}, {"frequency_cm-1": 506, "symmetry": "A", "area_percent_of_strongest": 15, "kinetic_energy_and_motion": "O 89%; stretches Ti–O"}, {"frequency_cm-1": 508, "symmetry": "A", "area_percent_of_strongest": 11, "kinetic_energy_and_motion": "O 90%; stretches Ti–O"}, {"frequency_cm-1": 526, "symmetry": "A", "area_percent_of_strongest": 16, "kinetic_energy_and_motion": "O 89%"}, {"frequency_cm-1": 533, "symmetry": "A", "area_percent_of_strongest": 4, "kinetic_energy_and_motion": "O 89%; stretches Ti–O"}, {"frequency_cm-1": 535, "symmetry": "A", "area_percent_of_strongest": 4, "kinetic_energy_and_motion": "O 87%"}, {"frequency_cm-1": 549, "symmetry": "A", "area_percent_of_strongest": 5, "kinetic_energy_and_motion": "O 87%; stretches Ti–O"}, {"frequency_cm-1": 575, "symmetry": "A", "area_percent_of_strongest": 51, "kinetic_energy_and_motion": "O 95%; stretches Ti–O"}, {"frequency_cm-1": 580, "symmetry": "A", "area_percent_of_strongest": 48, "kinetic_energy_and_motion": "O 96%; stretches Ti–O"}, {"frequency_cm-1": 599, "symmetry": "A", "area_percent_of_strongest": 20, "kinetic_energy_and_motion": "O 92%; stretches Ti–O"}, {"frequency_cm-1": 612, "symmetry": "A", "area_percent_of_strongest": 35, "kinetic_energy_and_motion": "O 98%; stretches Ti–O"}, {"frequency_cm-1": 640, "symmetry": "A", "area_percent_of_strongest": 60, "kinetic_energy_and_motion": "O 95%; stretches Ti–O"}, {"frequency_cm-1": 654, "symmetry": "A", "area_percent_of_strongest": 28, "kinetic_energy_and_motion": "O 98%"}, {"frequency_cm-1": 709, "symmetry": "A", "area_percent_of_strongest": 16, "kinetic_energy_and_motion": "O 100%; stretches Ti–O"}, {"frequency_cm-1": 738, "symmetry": "A", "area_percent_of_strongest": 14, "kinetic_energy_and_motion": "O 89%; stretches Ti–O"}, {"frequency_cm-1": 754, "symmetry": "A", "area_percent_of_strongest": 13, "kinetic_energy_and_motion": "O 99%"}, {"frequency_cm-1": 761, "symmetry": "A", "area_percent_of_strongest": 11, "kinetic_energy_and_motion": "O 98%; stretches Ti–O"}, {"frequency_cm-1": 778, "symmetry": "A", "area_percent_of_strongest": 14, "kinetic_energy_and_motion": "O 77%, Ti 21%; stretches Ti–O"}, {"frequency_cm-1": 806, "symmetry": "A", "area_percent_of_strongest": 23, "kinetic_energy_and_motion": "O 97%; stretches Ti–O"}], "optical_modes_by_where_symmetry_allows_them": {"Raman and infrared": "69A"}, "mean_electronic_permittivity": 5.36}, "ground_state": {"method": "r²SCAN", "program": "dft", "energy_above_hull_meV_per_atom": 29, "magnetic_order": "none"}, "notes_on_the_results": {"notes": ["In the vibration at 416 cm⁻¹, with the largest move of an atom taken as 0.1 Å, the first-order changes of length include −0.06 to +0.12 Å for Ti–O (1.85 to 2.20 Å long, and changing most at 2.06) and −0.04 to +0.07 Å for Hf–O (2.01 to 2.23 Å long, and changing most at 2.23).", "For the three strongest lines, the sites with at least 15% of the kinetic energy are: O6 (16%) in the A line at 416 cm⁻¹; none in the A line at 640 cm⁻¹; none in the A line at 278 cm⁻¹. An element's sites are numbered in the structure's order."]}, "run_times": {"this_property": ["r²SCAN DFPT Γ-point phonons, permittivity and Born charges with their ground state (24 atoms, 32 k-points, further k-points of its own for the field's response): 2.0 min on 16 vCPUs (AMD EPYC).", "r²SCAN DFPT Raman tensors and χ⁽²⁾ with their ground state (24 atoms, 24 k-points, 40-point k-mesh for the density and further k-points of its own for the field's response): 4.4 min on 16 vCPUs (AMD EPYC).", "Together these used 1.7 vCPU-hours."]}}